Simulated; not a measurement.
{"material": "amorphous Ge₄₆Te₅₄ oxide", "family": "optical oxide films and glasses", "design": {"base": "Te", "second": "Ge", "second_percent": 46, "third": null, "third_percent": 0, "fourth": null, "fourth_percent": 0}, "nominal_atomic_percent": {"Ge": 15.33, "O": 66.67, "Te": 18.0}, "method": "One cell of this glass, which learned potentials quenched from the melt and DFT then relaxed. One cell's values scatter about the glass's. Springs kept the hot anions from pairing. So fast a quench leaves more disorder than a real glass has, and the composition may really crystallise or unmix. VASP then calculated the cells in r²SCAN+rVV10 at one k-point, without spin. A cell counts as relaxed if no force is over 0.15 eV/Å. A learned potential proposes how the ions follow a strain or a field, and directions in which it slides are pinned. That can leave one cell's modulus a fifth too high. The moduli are Voigt's averages, an upper bound. Neighbours are counted within 1.32 times the cation's usual distance to its three nearest anions, and their means are over the cations. The mean bond length averages each kind of bond's median. The formation energy is from the elements' crystals and molecules, whose runs had their own cutoff and k-meshes, with no correction. The electrons' responses are plain r²SCAN's. The spectrum is of independent electrons on a finer mesh, with the empty bands raised by HSE06's shift. Tauc's line is fitted where α is 30,000 to 200,000 per cm, and no gap is given where it ends well below the cells' lowest transitions. The index is at 633 nm, from ε∞ in a finite field, with that spectrum's dispersion.", "check_against_measurements": {"summary": "Against measurements on dense films and bulk glasses of oxides and oxynitrides, this method's mean error, and its root-mean-square error in a change, were: density 1% low and 5% (45 cases); Young's modulus 18% low and 21% (29 cases); index 1% high and 3% (34 cases); dielectric constant κ 3% low and 37% (76 cases); Tauc gap 13% low and 23% (31 cases, and 1 with no value). Over amorphous materials of all sorts, they were 1% high and 2% for 50 bond lengths, and 1% high and 13% for 53 coordination numbers. No formation energy or thermal conductivity was compared.", "properties": {"density": {"bar": "met", "least_change_taken_as_resolved": "12%"}, "Young's modulus": {"bar": "missed, with an error in a change of 21% (23% among films), against a bar of 11% and 64% for predicting no change", "least_change_taken_as_resolved": "26%"}, "refractive index": {"bar": "missed, with an error in a change of 4.1% among films, against a bar of 3.5% and 19% for predicting no change", "least_change_taken_as_resolved": "7%"}, "dielectric constant κ": {"bar": "missed, with an error in a change of 37% (45% among films), against a bar of 15% and 90% for predicting no change", "least_change_taken_as_resolved": "57%"}, "Tauc gap": {"bar": "missed, with an error in a change of 23%, against a bar of 9% and 39% for predicting no change", "least_change_taken_as_resolved": "26%"}, "mean bond length": {"bar": "missed, with an error in a change of 2.7% among films, against a bar of 2% and 22% for predicting no change", "least_change_taken_as_resolved": "4%"}, "mean coordination number": {"bar": "missed, with an error in a change of 13% (15% among films), against a bar of 10% and 69% for predicting no change", "least_change_taken_as_resolved": "17%"}}}, "atoms_in_the_cell": {"Ge": 15, "O": 66, "Te": 18}, "density_g_per_cm3": 4.934, "youngs_modulus_gpa": 42.935, "mean_coordination": 4.121, "mean_bond_length_angstrom": 1.869, "formation_energy_ev_per_atom": -1.349, "static_dielectric_constant": 14.471, "refractive_index": 1.988, "tauc_gap_ev": 3.615, "bulk_modulus_gpa": 34.899, "shear_modulus_gpa": 16.578, "electronic_dielectric_constant": 3.766, "hse06_gap_between_levels_at_gamma_ev": 3.467, "failures": [], "structure_from_the_learned_potential": {"cubic_cell_side_angstrom": 11.355, "positions_angstrom": {"Ge": [[10.115, 8.268, 4.867], [6.109, 11.242, 1.611], [4.578, 5.913, 8.053], [8.274, 3.621, 3.587], [8.757, 0.433, 3.294], [3.609, 9.574, 0.099], [0.581, 1.404, 3.506], [4.392, 2.1, 0.339], [5.367, 8.654, 9.289], [0.941, 7.761, 8.843], [2.31, 1.637, 9.512], [6.948, 1.193, 10.418], [11.175, 4.089, 4.757], [0.337, 4.981, 7.62], [0.593, 9.499, 6.554]], "O": [[1.493, 0.426, 2.045], [1.798, 0.618, 4.563], [1.097, 9.37, 8.268], [9.651, 8.45, 2.892], [11.119, 11.072, 6.548], [4.039, 7.866, 0.422], [3.531, 2.631, 8.651], [8.428, 5.778, 9.792], [6.438, 7.891, 10.437], [9.006, 1.137, 6.901], [3.484, 2.671, 3.764], [3.49, 5.066, 6.902], [7.001, 0.855, 8.683], [2.851, 9.592, 3.36], [10.239, 0.8, 9.204], [10.633, 8.301, 6.596], [5.788, 6.218, 6.493], [4.25, 0.154, 5.365], [3.336, 0.985, 10.777], [7.353, 3.928, 2.177], [10.694, 7.453, 9.457], [7.946, 0.146, 1.801], [4.478, 10.383, 1.336], [1.886, 9.892, 0.14], [10.526, 4.715, 8.921], [0.214, 9.364, 4.569], [3.361, 3.379, 0.894], [1.437, 4.629, 4.415], [4.223, 9.849, 9.834], [8.465, 1.873, 10.883], [3.833, 7.25, 4.672], [0.897, 2.299, 10.297], [5.302, 1.487, 1.711], [7.879, 6.407, 0.943], [10.577, 4.748, 6.273], [1.361, 3.574, 7.481], [3.614, 5.336, 9.52], [5.397, 5.641, 0.727], [5.87, 8.934, 5.29], [2.123, 7.619, 10.137], [1.24, 6.462, 7.669], [9.502, 4.244, 0.326], [0.752, 7.388, 1.791], [6.406, 6.777, 3.678], [10.806, 6.68, 4.284], [10.835, 11.074, 0.093], [7.349, 4.171, 5.024], [4.361, 7.641, 8.259], [2.265, 8.995, 6.008], [8.533, 10.48, 4.438], [6.101, 5.428, 8.866], [11.198, 2.317, 4.903], [1.592, 0.751, 8.163], [8.237, 1.931, 4.047], [8.382, 8.127, 5.255], [1.031, 5.18, 10.602], [5.728, 2.457, 10.576], [0.936, 2.851, 2.46], [5.322, 3.311, 6.778], [9.87, 4.306, 3.551], [6.476, 11.063, 11.181], [6.674, 11.263, 6.35], [10.478, 0.559, 2.895], [6.409, 9.421, 8.091], [7.957, 3.804, 7.713], [5.986, 10.636, 3.298]], "Te": [[7.255, 9.014, 3.888], [6.045, 7.356, 0.936], [10.494, 1.61, 10.977], [7.047, 2.746, 6.367], [5.092, 10.118, 6.52], [3.211, 3.177, 6.848], [7.596, 4.577, 0.341], [10.449, 6.787, 2.371], [8.09, 11.013, 7.658], [5.167, 5.881, 4.718], [10.471, 5.807, 10.543], [2.084, 8.132, 4.307], [0.553, 10.246, 1.451], [2.738, 6.033, 11.029], [7.772, 5.722, 8.02], [3.445, 0.19, 3.615], [2.537, 3.892, 2.748], [11.122, 1.339, 7.5]]}}, "structure_relaxed_by_dft": {"cubic_cell_side_angstrom": 11.435, "positions_angstrom": {"Ge": [[10.366, 8.238, 4.738], [6.182, 11.202, 1.641], [4.165, 5.887, 8.583], [8.418, 3.6, 3.567], [8.877, 0.38, 3.338], [3.584, 9.693, 0.062], [0.63, 1.401, 3.56], [4.491, 2.001, 0.369], [5.261, 8.71, 9.295], [0.7, 7.798, 8.915], [2.416, 1.686, 9.506], [7.1, 1.096, 10.558], [11.325, 4.115, 4.809], [0.266, 5.003, 7.752], [0.555, 9.579, 6.623]], "O": [[1.542, 0.424, 2.116], [1.878, 0.665, 4.636], [0.875, 9.428, 8.389], [10.071, 8.411, 2.731], [11.207, 11.17, 6.582], [3.9, 7.945, 0.323], [3.635, 2.674, 8.597], [8.261, 5.602, 9.804], [6.321, 7.84, 10.397], [9.114, 1.183, 6.951], [3.591, 2.613, 3.807], [3.566, 5.154, 7.081], [7.15, 0.832, 8.804], [3.055, 9.737, 3.589], [10.413, 0.94, 9.219], [10.707, 8.351, 6.509], [6.152, 6.317, 6.401], [4.443, 0.252, 5.382], [3.451, 0.985, 10.754], [7.472, 3.915, 2.165], [10.472, 7.4, 9.263], [8.021, 0.108, 1.863], [4.497, 10.441, 1.301], [1.88, 10.12, 0.095], [10.604, 4.673, 9.106], [0.373, 9.401, 4.557], [3.45, 3.254, 0.993], [1.562, 4.548, 4.524], [4.167, 9.944, 9.851], [8.625, 1.779, 11.021], [4.084, 7.659, 5.16], [1.056, 2.355, 10.365], [5.415, 1.391, 1.746], [7.759, 6.424, 0.904], [10.684, 4.76, 6.328], [1.388, 3.653, 7.653], [3.141, 5.349, 9.879], [5.272, 5.692, 0.735], [6.468, 9.009, 5.396], [1.725, 7.693, 10.359], [1.201, 6.486, 7.816], [9.433, 4.341, 0.283], [1.1, 7.396, 1.776], [6.284, 7.026, 3.576], [11.181, 6.666, 4.209], [10.951, 11.396, 0.098], [7.394, 4.181, 4.917], [4.215, 7.613, 8.377], [2.261, 9.122, 6.212], [8.713, 10.439, 4.429], [5.825, 5.354, 8.939], [11.301, 2.324, 4.934], [1.648, 0.81, 8.155], [8.388, 1.91, 4.074], [8.645, 7.876, 4.914], [0.657, 5.315, 11.156], [5.859, 2.361, 10.71], [1.025, 2.852, 2.516], [5.25, 3.339, 6.44], [10.006, 4.337, 3.592], [6.59, 11.028, 11.289], [6.734, 11.41, 6.44], [10.612, 0.526, 2.935], [6.31, 9.452, 8.086], [7.794, 4.089, 7.615], [6.076, 10.485, 3.279]], "Te": [[7.479, 8.961, 3.753], [5.953, 7.389, 0.859], [10.649, 1.802, 10.95], [7.033, 2.895, 6.312], [5.295, 10.094, 6.382], [3.181, 3.296, 6.85], [7.513, 4.592, 0.334], [10.86, 6.751, 2.3], [8.192, 11.161, 7.676], [5.203, 6.151, 4.814], [10.2, 5.896, 10.58], [2.269, 8.303, 4.496], [0.545, 10.45, 1.395], [2.325, 6.233, 11.428], [7.421, 5.923, 8.071], [3.543, 0.29, 3.718], [2.657, 3.825, 2.775], [11.263, 1.375, 7.494]]}}, "run_times": ["melt and quench on the learned potential PET-MAD-S 1.6 (with VASP's single points, to correct its pressure), 6 runs (99 to 102 atoms): 7,467 to 15,627 s each on 4 vCPUs (AMD EPYC).", "r²SCAN+rVV10 relaxation in VASP, 6 runs (99 to 102 atoms): 742 to 2,807 s each on 16 vCPUs (AMD EPYC, Intel Xeon).", "r²SCAN response to a field in VASP, 4 runs (99 to 102 atoms): 925 to 3,418 s each on 16 vCPUs (AMD EPYC, Intel Xeon).", "r²SCAN response to a field in VASP (again, by damped steps, as the Born charges had missed their sum rule), 2 runs (99 atoms): 4,081 to 5,340 s each on 16 vCPUs (AMD EPYC).", "r²SCAN+rVV10 force constants in VASP, 4 runs (99 to 102 atoms): 868 to 1,485 s each on 16 vCPUs (AMD EPYC, Intel Xeon).", "r²SCAN+rVV10 elastic constants in VASP, 6 runs (99 to 102 atoms): 1,351 to 2,313 s each on 16 vCPUs (AMD EPYC, Intel Xeon).", "HSE06 levels in VASP, 4 runs (99 to 102 atoms): 236 to 405 s each on 16 vCPUs (AMD EPYC, Intel Xeon).", "r²SCAN optical spectrum in VASP, 4 runs (99 to 102 atoms): 510 to 760 s each on 16 vCPUs (Intel Xeon)."]}